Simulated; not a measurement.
{"formula": "C2H8INS", "space_group": "P2_1/c", "property": "orbital make-up of the electronic states", "method": {"name": "r²SCAN+rVV10, with Löwdin's projections of the states", "program": "our DFT code", "known_error": "In our tests on 61 crystals, our DFT code and VASP agreed within 0.05 eV on a centre and 1 point on a share nine times in ten, but another choice of orbitals often changes a share by 10 to 60% of itself, and typically moves a centre by 0.1 eV, or by 0.3 for an early metal's d and 0.7 for a metal's p."}, "notes": ["Our DFT code projects the states on free atoms' orbitals, made orthogonal by Löwdin's method, and our own script averages over energy, so counts and shares are approximate.", "A shell's centre is the mean energy of the middle 80% of its filled states, over all its element's atoms, and its marks are the means around their 10% and 90% points. Its count includes its share of the bonds, so a formally empty shell has one too.", "Energies are from the valence-band top, and states are counted down to −12 eV. A shell may have gaps between its marks, so its centre is a mean and needn't be a level. Weight in a distant band can pull a mark far out, and the centre too.", "The shares of the highest filled and the lowest empty state are means over any states that are degenerate with them. Those within 0.3 eV can differ, since a flatter band nearby can outweigh that state.", "The rest of the states lies in shells that aren't named, such as most elements' outer s, or in no orbital, as between the atoms.", "These states are calculated without spin–orbit coupling, which would split I 5p.", "The remaining notes are on the crystal's structure and ground state.", "In a crystal of molecules, the gap in r²SCAN+rVV10 was typically 35 to 45% narrower than by G₀W₀ in our tests.", "With spin–orbit coupling a gap in r²SCAN+rVV10 is usually too narrow, so it needn't be nearer the real one than the gap without."], "caution": "Some of these results are doubtful; see the notes after them.", "structure": {"cell": {"a": 7.798, "b": 9.094, "c": 8.923, "beta": 103.04}, "sites": [["C", "4e", 0.1267, 0.1804, 0.2887], ["C", "4e", 0.1642, 0.0692, 0.1748], ["H", "4e", -0.0155, 0.1857, 0.2776], ["H", "4e", 0.1166, 0.5391, 0.6985], ["H", "4e", 0.104, 0.1003, 0.0566], ["H", "4e", 0.1874, 0.1487, 0.4069], ["H", "4e", 0.3659, 0.1541, 0.831], ["H", "4e", 0.3748, 0.5373, 0.6187], ["H", "4e", 0.4126, 0.144, 0.1457], ["H", "4e", 0.4232, 0.0336, 0.2964], ["N", "4e", 0.3564, 0.0529, 0.1847], ["S", "4e", 0.1972, 0.1343, 0.7523], ["I", "4e", 0.3495, 0.72, 0.9799]], "relaxed_in": "r²SCAN+rVV10", "starting_structure": "a measured one from the Crystallography Open Database"}, "values": {"filled_shells": {"C 2p": {"electrons_per_atom": 2.9, "centre_eV": -5.69, "lower_mark_eV": -9.0, "upper_mark_eV": -3.6}, "H 1s": {"electrons_per_atom": 0.6, "centre_eV": -6.54, "lower_mark_eV": -10.3, "upper_mark_eV": -3.4}, "N 2p": {"electrons_per_atom": 3.8, "centre_eV": -8.47, "lower_mark_eV": -9.9, "upper_mark_eV": -5.5}, "S 3p": {"electrons_per_atom": 4.3, "centre_eV": -2.6, "lower_mark_eV": -6.2, "upper_mark_eV": -0.5}, "I 5p": {"electrons_per_atom": 5.7, "centre_eV": -0.68, "lower_mark_eV": -1.2, "upper_mark_eV": -0.2}}, "shares_within_0.3_eV_of_the_valence_band_top_percent": {"I 5p": 84, "S 3p": 13, "C 2p": 1, "N 2p": 1, "H 1s": 1, "the rest": 1}, "shares_within_0.3_eV_of_the_conduction_band_bottom_percent": {"H 1s": 29, "S 3p": 26, "C 2p": 10, "I 5p": 1, "N 2p": 1, "the rest": 34}, "shares_of_the_highest_filled_state_percent": {"I 5p": 92, "S 3p": 5, "N 2p": 1, "H 1s": 1}, "shares_of_the_lowest_empty_state_percent": {"H 1s": 39, "S 3p": 21, "C 2p": 6, "I 5p": 1, "N 2p": 1, "the rest": 32}}, "ground_state": {"method": "r²SCAN+rVV10", "program": "our DFT code", "energy_above_hull_meV_per_atom": 73, "magnetic_order": "none"}, "notes_on_the_results": {"notes": ["What a shell has below the lowest energy that is counted, as in the 2s bands of N, O and F, is left out, so its count can be short. That limit may run through a band here, so the marks and centres of H 1s may depend on it."]}, "run_times": {"this_property": ["Our DFT code, r²SCAN+rVV10 single point with density of states (52 atoms, 36 k-points, 336-point k-mesh for the density of states): 2.3 min on 16 vCPUs (Intel Xeon)."]}}